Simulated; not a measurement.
{"formula": "NiPd2Te2", "space_group": "Ibam", "property": "phonon spectrum", "method": {"name": "harmonic phonons by finite displacements in r²SCAN", "program": "The DFT code for the forces and phonopy 4.13 for the interpolation, with our own scripts for the force constants and sums", "known_error": "In our tests on crystals that r²SCAN makes metals without moments, the entropy at 298 K was typically 2% from the measured one and at worst 13% too low (13 crystals), the highest optical frequency at Γ, without any longitudinal shift, typically 4% and at worst 14% (14), and the zone's boundary wasn't tested."}, "notes": ["The force constants are from frozen waves at 12 distinct wavevectors, on a superlattice that is at least 12 Å across.", "The electrons are smeared by 0.15 eV, which weakens any anomaly that comes from the Fermi surface.", "The sums over the modes are given whether or not the crystal survives to each temperature, and leave out anharmonicity, thermal expansion and the electrons' part.", "The k-points can move a metal's low modes far: in our tests a denser mesh raised one by half in one metal, and made a large imaginary one real in another.", "An instability that the Fermi surface causes between the calculated wavevectors could be missed, as could a weak one to a uniform strain.", "The Debye temperature is that of a Debye spectrum with the same mean frequency, and can lie far from the usual one, which rests on the sound waves.", "The dispersion's lines are in the reciprocal axes of the conventional cell, and run from Γ up to the wave that doubles the primitive cell.", "Wavevectors q are in the reciprocal axes of the conventional cell. After ≡ comes the shortest equivalent one.", "The values leave out spin–orbit coupling."], "values": {"has_imaginary_modes": false, "highest_frequency_cm-1": 261, "optical_frequencies_at_gamma_cm-1": [62, 63, 67, 68, 75, 87, 89, 89, 99, 102, 106, 111, 112, 117, 144, 152, 152, 154, 155, 157, 166, 173, 176, 187, 203, 218, 261], "frequencies_at_zone_boundary_cm-1": {"q = (0, 0, 1) ≡ (0, 1, 0)": [39, 46, 46, 56, 60, 61, 68, 81, 87, 90, 93, 94, 99, 109, 111, 112, 115, 137, 139, 149, 154, 157, 164, 169, 175, 176, 190, 203, 215, 261], "q = (1/2, 1/2, 0)": [42, 46, 49, 50, 65, 67, 73, 74, 77, 88, 93, 95, 107, 110, 116, 122, 129, 131, 140, 144, 150, 155, 157, 167, 172, 179, 185, 209, 213, 261], "q = (0, 1/2, 1/2)": [48, 48, 56, 56, 69, 69, 77, 77, 96, 96, 102, 102, 104, 104, 108, 108, 125, 125, 145, 145, 155, 155, 165, 165, 186, 186, 207, 207, 216, 216], "q = (1/2, 0, 1/2)": [53, 53, 60, 60, 66, 66, 69, 69, 93, 93, 99, 99, 102, 102, 111, 111, 128, 128, 146, 146, 159, 159, 168, 168, 186, 186, 211, 211, 213, 213]}, "dispersion_cm-1": {"(ζ, 0, 0)": {"ζ = 0": [0, 0, 0, 62, 63, 67, 68, 75, 87, 89, 89, 99, 102, 106, 111, 112, 117, 144, 152, 152, 154, 155, 157, 166, 173, 176, 187, 203, 218, 261], "ζ = 1/2": [40, 46, 57, 58, 61, 66, 68, 71, 80, 85, 92, 95, 107, 113, 115, 123, 128, 130, 144, 145, 150, 150, 157, 167, 171, 180, 184, 210, 213, 261], "ζ = 1": [39, 46, 46, 56, 60, 61, 68, 81, 87, 90, 93, 94, 99, 109, 111, 112, 115, 137, 139, 149, 154, 157, 164, 169, 175, 176, 190, 203, 215, 261]}, "(0, ζ, 0)": {"ζ = 0": [0, 0, 0, 62, 63, 67, 68, 75, 87, 89, 89, 99, 102, 106, 111, 112, 117, 144, 152, 152, 154, 155, 157, 166, 173, 176, 187, 203, 218, 261], "ζ = 1/2": [24, 27, 44, 58, 63, 64, 65, 70, 89, 91, 92, 97, 102, 110, 111, 113, 115, 139, 147, 153, 154, 157, 160, 168, 175, 175, 188, 203, 218, 261], "ζ = 1": [39, 46, 46, 56, 60, 61, 68, 81, 87, 90, 93, 94, 99, 109, 111, 112, 115, 137, 139, 149, 154, 157, 164, 169, 175, 176, 190, 203, 215, 261]}, "(0, 0, ζ)": {"ζ = 0": [0, 0, 0, 62, 63, 67, 68, 75, 87, 89, 89, 99, 102, 106, 111, 112, 117, 144, 152, 152, 154, 155, 157, 166, 173, 176, 187, 203, 218, 261], "ζ = 1/2": [43, 49, 54, 67, 68, 70, 74, 77, 95, 99, 102, 102, 102, 105, 110, 114, 119, 129, 135, 153, 154, 156, 164, 164, 184, 187, 206, 209, 215, 217], "ζ = 1": [39, 46, 46, 56, 60, 61, 68, 81, 87, 90, 93, 94, 99, 109, 111, 112, 115, 137, 139, 149, 154, 157, 164, 169, 175, 176, 190, 203, 215, 261]}}, "density_of_states": {"bin_width_cm-1": 20, "percent_of_modes": [0, 2, 10, 15, 12, 14, 7, 14, 8, 6, 8, 1, 2, 0]}, "mean_frequency_cm-1": 123, "mean_frequency_by_element_cm-1": {"Ni": 174, "Pd": 98, "Te": 122}, "debye_temperature_of_the_mean_frequency_K": 236, "widest_gap_cm-1": 0, "zero_point_energy_meV_per_atom": 22.9, "vibrational_free_energy_meV_per_atom": {"50 K": 22, "100 K": 16, "200 K": -10, "298 K": -47, "600 K": -206, "1000 K": -475}, "vibrational_entropy_J_per_K_mol_atoms": {"50 K": 6.2, "100 K": 16.8, "200 K": 31.6, "298 K": 41.1, "600 K": 58.2, "1000 K": 70.9}, "isochoric_heat_capacity_J_per_K_mol_atoms": {"50 K": 11.0, "100 K": 19.0, "200 K": 23.1, "298 K": 24.1, "600 K": 24.7, "1000 K": 24.9}, "isochoric_specific_heat_at_298_K_J_per_g_K": 0.229, "mean_on_site_force_constant_N_per_m": {"Ni": 116, "Pd": 68, "Te": 131}, "rms_displacement_along_one_axis_at_298_K_Å": {"Ni": 0.095, "Pd": 0.111, "Te": 0.092}, "rms_displacement_along_one_axis_at_0_K_Å": {"Ni": 0.045, "Pd": 0.044, "Te": 0.037}, "rms_displacement_by_axis_at_298_K_Å": {"Ni": {"a": 0.1, "b": 0.1, "c": 0.083}, "Pd": {"a": 0.101, "b": 0.127, "c": 0.102}, "Te": {"a": 0.089, "b": 0.096, "c": 0.09}}}, "structure": {"cell": {"a": 6.36, "b": 11.462, "c": 5.123}, "sites": [["Ni", "4a", 0, 0, 0.25], ["Pd", "8j", 0.132, 0.3953, 0], ["Te", "8j", 0.2213, 0.1441, 0]], "relaxed_in": "r²SCAN", "starting_structure": "a calculated one from the Materials Project"}, "ground_state": {"method": "r²SCAN", "program": "dft", "energy_above_hull_meV_per_atom": 21, "magnetic_order": "none"}, "notes_on_the_results": {"notes": ["The zone's boundary is listed only where a wave doubles the cell. The softest mode there has 49% of its kinetic energy on Pd and 48% on Te, and moves the atoms mostly along c. Pd moves furthest.", "The spectrum has no gap wider than 6 cm⁻¹."]}, "run_times": {"this_property": ["r²SCAN single point, 91 runs: from 36 s (10 atoms, 512 k-points) to 4.3 min (40 atoms, 128 k-points) on 16 vCPUs, summing to 3.5 h.", "phonopy, phonon spectrum and thermal properties from given force constants (10 atoms): 2 s on 4 vCPUs (AMD EPYC).", "phonopy, phonon density of states from given force constants (10 atoms): 2 s on 4 vCPUs (AMD EPYC).", "phonopy, phonon dispersion from given force constants (10 atoms): 2 s on 4 vCPUs (AMD EPYC).", "Together these used 57 vCPU-hours."]}}